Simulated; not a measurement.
{"material": "GaN with Lu on 33.3% of the cation sites, as a (0001) film at +3% biaxial strain", "series": ["GaN with 16 X on cation sites, in a cell of 48 formula units, as a film at +3% strain: the element X changes", "GaN with n Lu on cation sites, in a cell of 48 formula units, as a film at +3% strain: the number n changes", "GaN with 16 Lu on cation sites, in a cell of 48 formula units, as a film: the strain changes"], "method": "Plane-wave PAW DFT in our DFT code, with static nuclei, in a neutral periodic cell of 48 formula units, Ga32Lu16N48. Structures were searched with the learned potential PET-MAD, which also proposed the steps, and relaxed on r²SCAN+rVV10's forces at the k-point (¼, ¼, ¼). Values in r²SCAN, PBEsol and LDA are each relaxed again in that functional, on its own lattice, and HSE06's are single points on the r²SCAN+rVV10 structures. Energies, gaps and charges are taken on four k-points that include Γ, after a search for lower electronic states, which also tries spin in the main method, and in the others if the gap is narrow. A gap is between the last filled and the first empty level there, a defect's included. The smooth cutoff is centred at 570 eV, or 510 eV in HSE06. The film is a bulk cell with no surfaces, whose plane is held at this strain from the same composition's stress-free wurtzite phase (positive is tensile). Its height is free. The cations are in one fixed quasi-random arrangement. Coordinations are Hoppe's effective ones, with their weighted bond lengths. The layered structure is the wurtzite's own cell, relaxed with each column's mean buckling held at zero, so it needn't be a minimum. Two cells' levels are lined up by the mean electrostatic potential at their N atoms. There is no vibrational, surface or interface energy.", "known_errors": ["The checks against measurements give mean differences, for r²SCAN+rVV10 unless another method is named. Our marks were set beforehand. A value's is in brackets, and changes between compositions or stresses have to be within 50% of their size, with 80% going the right way.", "The lattice constant a, against AlScN and GaScN films: 0.8% off on 13 values (mark 1%); the changes are 31% off; 9 of 9 go the right way. This met our marks.", "The ratio c/a, against AlScN, AlBN, GaScN and ZnMgO films: 0.9% off on 20 values (mark 1.5%); the changes are 33% off; 12 of 12 go the right way. This met our marks.", "The HSE06 gap, against AlScN, AlBN, AlYN and ZnMgO films: 12% off on 13 values (mark 10%); the changes are 39% off; 7 of 8 go the right way. This missed our marks.", "The dopant's share past which rock salt is lower than wurtzite, against where it first appears in films: 33% off on 4 values (mark 25%). This missed our marks. It's 49% against 35 to 40% in AlScN, 37% against 58% in ZnMgO, and 19% against 30% in AlCrN.", "Other dopants weren't checked, nor the effects of vacancies or strain.", "VASP's r²SCAN+rVV10 differs by 1% on 7 energies (of 339 meV per formula unit on average).", "In undoped crystals, on 33 energies (of 350 meV per formula unit on average), the differences from the RPA are 3% for r²SCAN+rVV10, 5% for r²SCAN, 9% for PBEsol, 6% for LDA and 4% for HSE06.", "A doped cell's stress-free phases are searched twice, the second time harder. So a lower form may remain.", "Another quasi-random arrangement of the dopants changed 36 energies between phases by 5% on average, and 27 meV per formula unit at most."], "energy_over_the_wurtzite_phase_meV_per_formula_unit": {"layered hexagonal (held flat)": {"r²SCAN+rVV10": 210.8, "r²SCAN": 218.5, "PBEsol": 194.2, "LDA": 199.6, "HSE06": 233.0, "methods_agree_on_the_sign": "yes"}}, "lowest_of_these": {"r²SCAN+rVV10": "wurtzite", "r²SCAN": "wurtzite", "PBEsol": "wurtzite", "LDA": "wurtzite", "HSE06": "wurtzite"}, "changes": {"from": "GaN with Lu on 33.3% of the cation sites, as a (0001) film at 0% biaxial strain", "the layered hexagonal (held flat) phase's energy over the wurtzite phase's, in meV per formula unit": {"r²SCAN+rVV10": -131.7, "r²SCAN": -123.8, "PBEsol": -129.5, "LDA": -138.6, "HSE06": -125.8, "methods_agree_on_the_sign": "yes"}, "the wurtzite phase's gap, in eV": {"r²SCAN+rVV10": -0.48, "r²SCAN": -0.46, "PBEsol": -0.46, "LDA": -0.48, "HSE06": -0.47, "methods_agree_on_the_sign": "yes"}, "the wurtzite phase's last filled and first empty levels, in eV": {"HSE06": [0.31, -0.17]}}, "phases": {"wurtzite": {"search": "PET-MAD relaxed 17 starts, of which 17 kept this phase, and r²SCAN+rVV10 refined 1.", "r²SCAN+rVV10": {"a_A": 3.459, "c_A": 5.09, "c_over_a": 1.472, "mean_u": 0.4029, "least_and_most_buckling_of_a_column_A": [0.27, 0.61], "volume_per_cation_site_A3": 26.36, "by_element": {"Ga": {"coordination": 3.9, "bond_A": 1.99, "bader_charge_e": 1.62}, "Lu": {"coordination": 4.1, "bond_A": 2.202, "bader_charge_e": 1.96}, "N": {"coordination": 3.7, "bond_A": 2.037, "bader_charge_e": -1.73}}, "mean_stress_in_the_plane_GPa": 7.3}, "r²SCAN": {"a_A": 3.466, "c_A": 5.111}, "PBEsol": {"a_A": 3.46, "c_A": 5.09}, "LDA": {"a_A": 3.427, "c_A": 5.037}, "gap_eV": {"r²SCAN+rVV10": 1.94, "r²SCAN": 1.96, "PBEsol": 1.53, "LDA": 1.72, "HSE06": 2.75}}, "layered hexagonal (held flat)": {"r²SCAN+rVV10": {"a_A": 3.459, "c_A": 4.768, "c_over_a": 1.379, "mean_u": 0.5, "least_and_most_buckling_of_a_column_A": [0.0, 0.0], "volume_per_cation_site_A3": 24.7, "by_element": {"Ga": {"coordination": 3.5, "bond_A": 1.955, "bader_charge_e": 1.65}, "Lu": {"coordination": 4.5, "bond_A": 2.19, "bader_charge_e": 1.95}, "N": {"coordination": 3.5, "bond_A": 2.014, "bader_charge_e": -1.75}}, "mean_stress_in_the_plane_GPa": -4.7}, "r²SCAN": {"a_A": 3.466, "c_A": 4.802}, "PBEsol": {"a_A": 3.46, "c_A": 4.76}, "LDA": {"a_A": 3.427, "c_A": 4.709}, "gap_eV": {"r²SCAN+rVV10": 1.58, "r²SCAN": 1.56, "PBEsol": 1.17, "LDA": 1.39, "HSE06": 2.38}, "last_filled_and_first_empty_levels'_shifts_from_the_wurtzite_phase_eV": {"HSE06": [0.59, 0.21]}}}, "r²SCAN+rVV10_structure_of_the_wurtzite_phase": {"cell_A": [[10.376, 0.0, 0.0], [0.0, 11.981, 0.0], [0.0, 0.0, 10.179]], "fractional_positions": {"Ga": "0.9987 0.0134 0.0009; 0.1676 0.2411 0.0019; 0.9973 0.1586 0.2536; 0.9920 0.0087 0.5051; 0.1468 0.2572 0.5037; 0.9932 0.1725 0.7540; 0.1645 0.4126 0.7563; 0.9897 0.6704 0.2586; 0.1509 0.9246 0.2583; 0.9888 0.4940 0.5121; 0.9954 0.6717 0.7461; 0.1587 0.9229 0.7520; 0.3325 0.1695 0.2664; 0.5085 0.4051 0.2650; 0.5152 0.2464 0.5043; 0.3424 0.4952 0.0112; 0.5028 0.7461 0.9999; 0.5164 0.9190 0.2595; 0.5162 0.7496 0.5068; 0.5042 0.9095 0.7483; 0.8327 0.2452 0.0022; 0.6718 0.1584 0.2600; 0.6757 0.9960 0.5081; 0.8323 0.2489 0.5055; 0.6767 0.1649 0.7500; 0.8293 0.4128 0.7548; 0.6554 0.4965 0.0014; 0.8384 0.9203 0.2593; 0.6813 0.5020 0.5072; 0.8285 0.7500 0.5094; 0.6742 0.6680 0.7547; 0.8418 0.9250 0.7483", "Lu": "0.1583 0.4091 0.2302; 0.9954 0.4974 0.9742; 0.1581 0.7585 0.0013; 0.1536 0.7546 0.4894; 0.3326 0.9997 0.0074; 0.5009 0.2544 0.0008; 0.3376 0.9971 0.4781; 0.3272 0.1646 0.7283; 0.5075 0.4184 0.7324; 0.3404 0.6729 0.2399; 0.3295 0.4925 0.4805; 0.3341 0.6674 0.7465; 0.6701 0.0005 0.9911; 0.8303 0.4107 0.2434; 0.8319 0.7587 0.9869; 0.6723 0.6677 0.2445", "N": "0.9957 0.0025 0.1950; 0.1649 0.2262 0.1958; 0.9919 0.1682 0.4461; 0.1389 0.4120 0.4438; 0.9994 0.0102 0.6955; 0.1427 0.2585 0.6948; 0.9990 0.1748 0.9462; 0.1828 0.4068 0.9612; 0.9922 0.5187 0.1869; 0.1527 0.7602 0.2230; 0.9768 0.6545 0.4540; 0.1438 0.9319 0.4465; 0.9973 0.4989 0.7131; 0.1532 0.7596 0.7090; 0.9973 0.6698 0.9341; 0.1512 0.9334 0.9441; 0.3382 0.0013 0.2309; 0.5025 0.2423 0.2177; 0.3306 0.1857 0.4645; 0.5231 0.4095 0.4630; 0.3341 0.9817 0.6987; 0.5186 0.2390 0.6978; 0.3250 0.1702 0.9423; 0.4965 0.4281 0.9451; 0.3482 0.4866 0.2186; 0.5086 0.7693 0.1906; 0.3476 0.6770 0.4605; 0.5263 0.9077 0.4502; 0.3159 0.4911 0.6937; 0.5208 0.7507 0.6977; 0.3380 0.6590 0.9733; 0.4991 0.8995 0.9383; 0.6731 0.0004 0.2065; 0.8341 0.2307 0.1945; 0.6729 0.1606 0.4524; 0.8323 0.4117 0.4583; 0.6720 0.9995 0.7030; 0.8329 0.2508 0.6971; 0.6783 0.1733 0.9399; 0.8118 0.4064 0.9507; 0.6504 0.4897 0.1938; 0.8461 0.7645 0.2003; 0.6726 0.6642 0.4571; 0.8365 0.9168 0.4538; 0.6886 0.5114 0.6978; 0.8340 0.7570 0.7051; 0.6565 0.6569 0.9514; 0.8517 0.9328 0.9368"}}, "run_times": ["one phase's search with PET-MAD, and its r²SCAN+rVV10 relaxations in our DFT code (96 atoms): 214 s on 4 vCPUs (AMD EPYC).", "one phase's search with PET-MAD, and its r²SCAN+rVV10 relaxations in our DFT code (96 atoms): 116 s on 8 vCPUs (AMD EPYC).", "one phase's r²SCAN+rVV10 relaxations in our DFT code as a clamped film, with starts and steps from PET-MAD (96 atoms): 121 s on 8 vCPUs (AMD EPYC).", "one route's r²SCAN+rVV10 relaxations and elastic bands in our DFT code, with starts and steps from PET-MAD (96 atoms): 882 s on 8 vCPUs (AMD EPYC 9755).", "r²SCAN+rVV10 single points in our DFT code, with a search for lower electronic states and Bader charges (96 atoms): 697 s on 8 vCPUs (AMD EPYC 9755).", "the phases, bands and saddle relaxed again in r²SCAN, in our DFT code, with steps from PET-MAD (96 atoms): 936 s on 8 vCPUs (AMD EPYC 9755).", "r²SCAN single points in our DFT code, with a search for lower electronic states (96 atoms): 136 s on 8 vCPUs (AMD EPYC 9755).", "the phases, bands and saddle relaxed again in PBEsol, in our DFT code, with steps from PET-MAD (96 atoms): 513 s on 8 vCPUs (AMD EPYC 9755).", "PBEsol single points in our DFT code, with a search for lower electronic states (96 atoms): 120 s on 8 vCPUs (AMD EPYC 9755).", "the phases, bands and saddle relaxed again in LDA, in our DFT code, with steps from PET-MAD (96 atoms): 588 s on 8 vCPUs (AMD EPYC 9755).", "LDA single points in our DFT code, with a search for lower electronic states (96 atoms): 120 s on 8 vCPUs (AMD EPYC 9755).", "HSE06 single points in our DFT code, with a search for lower electronic states (96 atoms): 39 s on one H100."]}